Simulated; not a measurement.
{"formula": "RbMgTiF6", "space_group": "Imma", "property": "band gap", "method": {"name": "HSE06, without phonons or spin–orbit coupling", "program": "dft", "known_error": "In our tests on 44 magnetic insulators of 3d metals, HSE06 missed the measured gap, mostly an edge of absorption, by 0.7 eV on average, and was usually too wide."}, "notes": ["The least direct gap is taken within one spin.", "HSE06's band edges were sought on its k-mesh, at points where the ground state's bands lie at or near their edges, and where its own levels pointed to a narrower gap. So a place that symmetry doesn't fix is usually taken from those bands, and is only rough.", "Excitations within a partly filled d shell can absorb light far below this gap.", "Coordinates of k are in the reciprocal axes of the conventional cell.", "The remaining notes are on the crystal's structure and ground state.", "r²SCAN+U can choose the wrong magnetic order, or give one to a crystal that really has none.", "A U can give moments to a compound with one d electron that really has none, as it does the metal SrVO₃, and VO₂, whose ions really pair."], "caution": "The crystal's structure or ground state is in some doubt; see the notes after the results.", "structure": {"cell": {"a": 7.286, "b": 7.382, "c": 10.301}, "sites": [["Rb", "4e", 0, 0.25, 0.5968], ["Mg", "4c", 0.25, 0.25, 0.25], ["Ti", "4a", 0, 0, 0], ["F", "4e", 0, 0.25, 0.3123], ["F", "4e", 0, 0.25, 0.9204], ["F", "16j", 0.1994, 0.0571, 0.1198]], "relaxed_in": "r²SCAN+U (U = 1.4 eV on Ti)", "starting_structure": "a calculated one from the Alexandria database"}, "values": {"band_gap_eV": 3.27, "gap_type": "indirect", "valence_top_at": "near k = (0.01, 0.59, 0.01)", "conduction_bottom_at": "zone-boundary point k = (0, 0, 1)", "least_direct_gap_eV": 3.31, "least_direct_gap_at": "zone-boundary point k = (0, 0, 1)", "sizes_of_the_largest_moments_within_atomic_spheres_μB": {"Ti": 0.72}}, "ground_state": {"method": "r²SCAN+U", "program": "dft", "energy_above_hull_meV_per_atom": 13, "band_gap_eV": 2.01, "magnetic_order": "ferromagnetic", "kind_of_order_is_decided_in_this_method": false}, "notes_on_the_results": {"notes": ["Both edges belong to the majority spin.", "The remaining notes are on the crystal's structure and ground state.", "The magnetic order is undecided, since the lowest states are too close to rank with confidence."]}, "run_times": {"this_property": ["HSE06 single point with band energies (18 atoms, 3×3×3 k-mesh, bands at 6 k-points, spin-polarised): 52 s on 16 vCPUs (Intel Xeon)."]}}